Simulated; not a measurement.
{"formula": "Sr2CuH6", "space_group": "I4/mmm", "property": "optical response and colour of a metal", "method": {"name": "r²SCAN", "program": "dft", "known_error": "In our tests on 21 metals, its reflectance near 633 nm missed the measured one by 4 percentage points in the median, but by 19 to 28 in copper, TiN and AuAl₂, and in an earlier test by 38 in VN."}, "notes": ["The spectrum is that of independent particles, without local fields or spin–orbit coupling. The free electrons' damping isn't calculated, but taken as 0.1 eV. The transitions between bands are smeared by 0.1 eV, and their lifetimes, which would smooth peaks and dips, are left out.", "A reflectance is a flat surface's at normal incidence, and the colour is that of its mirror reflection in daylight. They and ε are means over polarisations. The film is free-standing and has that mean ε, and the sunlight is AM1.5G. The sphere is far smaller than the wavelength, and a value for a range is a mean over photon energy. The dip is the lowest clear local minimum from 390 to 750 nm, and its place is only rough.", "The lowest plasmon is taken as the first energy at which ε₁ rises through zero with an ε₂ under 2, or under 5 if that zero is sharp. The strongest peak of energy loss can lie far higher."], "values": {"unscreened_plasma_energy_of_free_electrons_eV": 3.62, "least_unscreened_plasma_energy_over_polarisations_eV": 1.89, "polarisation_of_plasmon_and_onset": "across c", "lowest_plasmon_eV": 2.16, "interband_onset_eV": null, "width_of_clear_window_above_plasmon_eV": 0.92, "reflectance_percent": {"450 nm": 11, "550 nm": 11, "633 nm": 46, "650 nm": 51}, "permittivity_at_633_nm": {"ε1": 1.1, "ε2": 0.51}, "dip_in_reflectance": {"wavelength_nm": 510, "reflectance_percent": 8}, "interband_ε2": {"0.5 eV": 7.2, "0.75 eV": 3.3, "1 eV": 3.5, "1.25 eV": 1.4, "1.5 eV": 0.55, "2 eV": 0.37, "3 eV": 1.5, "5 eV": 2.4}, "colour_CIELAB": {"L*": 49, "a*": 36, "b*": 17, "C*": 40}, "sunlight_absorbed_by_an_opaque_piece_percent": 55, "daylight_through_a_10_nm_film_percent": 92, "width_of_hyperbolic_range_eV": 1.06, "absorption_of_a_small_sphere_in_water_um2_per_um3": {"400 to 700 nm": 9.9, "700 to 1350 nm": 31}, "mean_interband_ε2_from_800_to_2500_nm": 2.7}, "structure": {"cell": {"a": 3.821, "c": 13.776}, "sites": [["Sr", "4e", 0, 0, 0.3558], ["Cu", "2a", 0, 0, 0], ["H", "4c", 0, 0.5, 0], ["H", "4d", 0, 0.5, 0.25], ["H", "4e", 0, 0, 0.1137]], "relaxed_in": "r²SCAN", "starting_structure": "a calculated one from the Materials Project"}, "ground_state": {"method": "r²SCAN", "program": "dft", "energy_above_hull_meV_per_atom": 40, "magnetic_order": "none"}, "notes_on_the_results": {"notes": ["The free electrons' plasma energy is 3.62 eV (4.2 across c and 1.9 along c). The plasmon is given for light polarised across c, where the crystal conducts best. With the transitions between bands, the lowest plasmon lies at 2.16 eV, where that polarisation's ε₁ rises through zero and ε₂, with the free electrons' part, is 0.59. By axis, the lowest plasmons are: 2.16 eV across c and 0.91 eV along c.", "Up to 8 eV, the mean ε₂ of the transitions between bands has local peaks of 3.4 at 3.4 eV, 4.8 at 5.9 eV and 4.0 at 7.2 eV. For light polarised across c, the ε₂ of the transitions between bands is already over 1 at 0.3 eV, the lowest energy that is looked at, so no onset is given. But it falls under 1 higher up. Counting only energies below 5 eV, it stays there longest from 1.44 eV, and that stretch ends at 3.07 eV. It stays under 1 from the plasmon up to 3.07 eV, which is a clear window of 0.92 eV.", "At 633 nm, by axis, ε is −1.1 + 0.59i across c and 5.5 + 0.37i along c. Depending on the polarisation, it reflects 61% across c and 16% along c, a contrast of 45 points.", "Between 0.5 and 5 eV, a small sphere of it in water absorbs with its most prominent peak at 1.69 eV, where its cross-section for each volume is 140 μm² per μm³ and ε is −3.4 + 0.84i for the polarisation that absorbs most. The sphere's plasmon needs ε₁ near −3.5 and a small ε₂.", "From 0.97 eV to 2.03 eV the crystal is hyperbolic: ε₁ is negative for one polarisation and positive for another, and in both larger in size than ε₂. The loss matters least at 1.52 eV, where ε is −5.4 + 1.3i across c and 3.9 + 0.12i along c. Its lower end is set by the positive ε₁, and just beyond it ε is 0.59 + 0.63i along c. Its upper end is set by the negative ε₁, and just beyond it ε is −0.59 + 0.60i across c.", "The remaining notes are on the crystal's structure and ground state.", "The crystal's relaxation began in space group Cmce with 18 atoms in the primitive cell, and ended within 0.03 Å of the higher symmetry of space group I4/mmm."]}, "run_times": {"this_property": ["r²SCAN single point with independent-particle optics (9 atoms, 576 k-points, 67 bands, k·p interpolation between the k-points): 20 s on 4 vCPUs (AMD EPYC)."]}}